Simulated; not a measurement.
{"formula": "GeAsP", "space_group": "P1", "property": "orbital make-up of the electronic states", "method": {"name": "r²SCAN+rVV10, with Löwdin's projections of the states", "program": "our DFT code", "known_error": "In our tests on 61 crystals, our DFT code and VASP agreed within 0.05 eV on a centre and 1 point on a share nine times in ten, but another choice of orbitals often changes a share by 10 to 60% of itself, and typically moves a centre by 0.1 eV, or by 0.3 for an early metal's d and 0.7 for a metal's p."}, "notes": ["Our DFT code projects the states on free atoms' orbitals, made orthogonal by Löwdin's method, and our own script averages over energy, so counts and shares are approximate.", "A shell's centre is the mean energy of the middle 80% of its filled states, over all its element's atoms, and its marks are the means around their 10% and 90% points. Its count includes its share of the bonds, so a formally empty shell has one too.", "Energies are from the valence-band top, and states are counted down to −17 eV. A shell may have gaps between its marks, so its centre is a mean and needn't be a level. Weight in a distant band can pull a mark far out, and the centre too.", "The shares of the highest filled and the lowest empty state are means over any states that are degenerate with them. Those within 0.3 eV can differ, since a flatter band nearby can outweigh that state.", "The rest of the states lies in shells that aren't named, such as most elements' outer s, or in no orbital, as between the atoms."], "caution": "The crystal's structure or ground state is in some doubt; see the notes after the results.", "values": {"filled_shells": {"Ge 4s": {"electrons_per_atom": 1.5, "centre_eV": -8.26, "lower_mark_eV": -12.5, "upper_mark_eV": -2.4}, "Ge 4p": {"electrons_per_atom": 2.5, "centre_eV": -3.82, "lower_mark_eV": -10.6, "upper_mark_eV": -0.9}, "As 4s": {"electrons_per_atom": 1.7, "centre_eV": -10.76, "lower_mark_eV": -14.0, "upper_mark_eV": -3.9}, "As 4p": {"electrons_per_atom": 3.3, "centre_eV": -3.66, "lower_mark_eV": -8.8, "upper_mark_eV": -1.1}, "P 3p": {"electrons_per_atom": 3.3, "centre_eV": -4.51, "lower_mark_eV": -10.2, "upper_mark_eV": -1.5}}, "shares_within_0.3_eV_of_the_valence_band_top_percent": {"As 4p": 31, "Ge 4p": 31, "P 3p": 21, "Ge 4s": 8, "As 4s": 3, "the rest": 6}, "shares_within_0.3_eV_of_the_conduction_band_bottom_percent": {"P 3p": 27, "As 4p": 26, "Ge 4p": 16, "As 4s": 8, "Ge 4s": 3, "the rest": 19}, "shares_of_the_highest_filled_state_percent": {"As 4p": 34, "Ge 4p": 30, "P 3p": 21, "Ge 4s": 6, "As 4s": 3, "the rest": 5}, "shares_of_the_lowest_empty_state_percent": {"P 3p": 26, "As 4p": 26, "Ge 4p": 17, "As 4s": 8, "Ge 4s": 3, "the rest": 20}}, "structure": {"cell": {"a": 4.988, "b": 5.075, "c": 5.307, "alpha": 89.93, "beta": 89.45, "gamma": 88.81}, "sites": [["Ge", "1a", 0, 0, 0], ["Ge", "1a", 0.3183, 0.1798, 0.3032], ["As", "1a", 0.6552, 0.8126, 0.2636], ["As", "1a", 0.8313, 0.3455, 0.7087], ["P", "1a", 0.1704, 0.6616, 0.738], ["P", "1a", 0.4837, 0.4955, 0.9947]], "relaxed_in": "r²SCAN+rVV10", "starting_structure": "a calculated one from the Alexandria database"}, "ground_state": {"method": "r²SCAN+rVV10", "program": "our DFT code", "energy_above_hull_meV_per_atom": 108, "magnetic_order": "none"}, "notes_on_the_results": {"notes": ["The remaining notes are on the crystal's structure and ground state.", "In r²SCAN+rVV10, a gap as narrow as this crystal's is often half the real one, or less."]}, "run_times": {"this_property": ["Our DFT code, r²SCAN+rVV10 single point with density of states (6 atoms, 6×6×6 k-mesh, 11×11×11 k-mesh for the density of states): 65 s on 16 vCPUs (Intel Xeon)."]}}